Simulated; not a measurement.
{"formula": "Ba3InSb3", "space_group": "Cmce", "property": "orbital make-up of the electronic states", "method": {"name": "r²SCAN+rVV10, with Löwdin's projections of the states", "program": "our DFT code", "known_error": "In our tests on 61 crystals, our DFT code and VASP agreed within 0.05 eV on a centre and 1 point on a share nine times in ten, but another choice of orbitals often changes a share by 10 to 60% of itself, and typically moves a centre by 0.1 eV, or by 0.3 for an early metal's d and 0.7 for a metal's p."}, "notes": ["Our DFT code projects the states on free atoms' orbitals, made orthogonal by Löwdin's method, and our own script averages over energy, so counts and shares are approximate.", "A shell's centre is the mean energy of the middle 80% of its filled states, over all its element's atoms, and its marks are the means around their 10% and 90% points. Its count includes its share of the bonds, so a formally empty shell has one too.", "Energies are from the valence-band top, and states are counted down to −17 eV. A shell may have gaps between its marks, so its centre is a mean and needn't be a level. Weight in a distant band can pull a mark far out, and the centre too.", "The shares of the highest filled and the lowest empty state are means over any states that are degenerate with them. Those within 0.3 eV can differ, since a flatter band nearby can outweigh that state.", "The rest of the states lies in shells that aren't named, such as most elements' outer s, or in no orbital, as between the atoms. Most metals' empty p shells aren't projected on, so their neighbours' counts and shares take in part of that weight.", "The empty d shell of Ba is projected on for the shares, and not for the counts.", "The d shell of Ba is wide enough to take in part of the neighbours' states, so its weight in the filled states can be too high.", "These states are calculated without spin–orbit coupling, which would split Ba 5p, In 5p and Sb 5p, and could mix or swap the make-up of the band edges.", "The remaining notes are on the crystal's structure and ground state.", "The ground state's band edges weren't searched for again with spin–orbit coupling, so its gap with that may be too wide. The ground state's two gaps alone don't show whether spin–orbit coupling has inverted the bands.", "With spin–orbit coupling a gap in r²SCAN+rVV10 is usually too narrow, unless the bands are inverted, so it needn't be nearer the real one than the gap without."], "caution": "The crystal's structure or ground state is in some doubt; see the notes after the results.", "values": {"filled_shells": {"Ba 5p": {"electrons_per_atom": 6.0, "centre_eV": -13.56, "lower_mark_eV": -13.7, "upper_mark_eV": -13.4}, "In 5s": {"electrons_per_atom": 1.2, "centre_eV": -6.06, "lower_mark_eV": -9.7, "upper_mark_eV": -4.4}, "In 5p": {"electrons_per_atom": 2.1, "centre_eV": null, "lower_mark_eV": null, "upper_mark_eV": -1.6}, "Sb 5s": {"electrons_per_atom": 1.7, "centre_eV": -8.34, "lower_mark_eV": -9.4, "upper_mark_eV": -6.0}, "Sb 5p": {"electrons_per_atom": 4.5, "centre_eV": -1.31, "lower_mark_eV": -3.4, "upper_mark_eV": -0.4}}, "shares_within_0.3_eV_of_the_valence_band_top_percent": {"Sb 5p": 84, "Ba 5d": 12, "In 5p": 1, "the rest": 3}, "shares_within_0.3_eV_of_the_conduction_band_bottom_percent": {"Ba 5d": 59, "Sb 5p": 24, "In 5s": 9, "In 5p": 2, "Sb 5s": 1, "the rest": 6}, "shares_of_the_highest_filled_state_percent": {"Sb 5p": 91, "Ba 5d": 5, "the rest": 3}, "shares_of_the_lowest_empty_state_percent": {"Ba 5d": 62, "Sb 5p": 22, "In 5s": 9, "Sb 5s": 1, "the rest": 6}}, "structure": {"cell": {"a": 21.546, "b": 7.298, "c": 14.285}, "sites": [["Ba", "8f", 0, 0.1905, 0.1455], ["Ba", "16g", 0.1753, 0.1972, 0.8707], ["In", "8d", 0.4127, 0, 0], ["Sb", "8f", 0, 0.2144, 0.3924], ["Sb", "16g", 0.1615, 0.2138, 0.6239]], "relaxed_in": "r²SCAN+rVV10", "starting_structure": "a calculated one from the Alexandria database"}, "ground_state": {"method": "r²SCAN+rVV10", "program": "our DFT code", "energy_above_hull_meV_per_atom": 0, "magnetic_order": "none"}, "notes_on_the_results": {"notes": ["Part of In 5p lies far down, among the s bands, which pull its lower mark down to −9.8 eV, and can pull its centre too, which comes out at −3.98 eV, so neither is given as a value.", "The highest energy at which Ba 5p holds most of the states is −13.40 eV, and the next band begins 3.60 eV above that.", "The remaining notes are on the crystal's structure and ground state.", "In r²SCAN+rVV10, a gap as narrow as this crystal's is often half the real one, or less."]}, "run_times": {"this_property": ["Our DFT code, r²SCAN+rVV10 single point with density of states, 2 runs (28 atoms, 75 k-points, 256-point k-mesh for the density of states): 3.1 to 4.0 min each on 16 vCPUs (AMD EPYC).", "Of these, the runs added for the analysis of the shells (methods run: r²SCAN+rVV10) used 63 vCPU-minutes.", "Of these, the runs added for the analysis of the band edges (methods run: r²SCAN+rVV10) used 50 vCPU-minutes.", "A calculation may also rest on runs that weren't added for it."]}}